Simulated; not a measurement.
{"formula": "CeNiRu2B2", "space_group": "Cmmm", "property": "relaxed structure and formation energy", "method": {"name": "r²SCAN", "program": "dft", "known_error": "On alloys and other crystals with few anions or none in our tests, it missed measured formation enthalpies by 0.05 eV per atom and volumes by 1.5% on average. Its competing phases and elements may have used any of our builds. Put on one zero, their energies agreed within 0.13 meV per atom in nine of ten, but about one magnetic run in fifty ended in another state."}, "notes": ["A learned potential took the relaxation's first steps, and DFT finished it. No distortion of lower symmetry was looked for, except any that an order of spins or orbitals brings, so the crystal may be unstable against one.", "The hull is built from a list of measured and predicted phases of these elements, in the same method. Most of those were relaxed by a learned potential and then loosely by DFT, which in a few left the potential's cell as it was.", "In our tests the cohesive energies of 22 transition metals missed by 0.4 eV per atom on average, and a compound carries its elements' errors in proportion.", "The states at the Fermi level are averaged over about 0.1 eV.", "Our list of phases has no other structure of this formula, so none was compared.", "r²SCAN leaves the 4f electron of trivalent Ce at the Fermi level, which can make an insulator a metal. A partly filled 4f shell has several states in r²SCAN, and a calculation can end in one that is up to 0.1 eV per atom above the lowest.", "The moment on Ce is the spin alone, without the orbital moment, which opposes the spin and is usually larger."], "caution": "Some of these results are doubtful; see the notes after them.", "structure": {"cell": {"a": 5.568, "b": 8.891, "c": 3.022}, "sites": [["Ce", "2a", 0, 0, 0], ["Ni", "2c", 0.5, 0, 0.5], ["Ru", "4f", 0.25, 0.25, 0.5], ["B", "4i", 0, 0.3393, 0]], "relaxed_in": "r²SCAN", "before_relaxation": {"source": "a calculated one, made by putting other elements into a structure from the Materials Project or the Crystallography Open Database and relaxing it with the learned potential PET-OMat", "space_group": "Cmmm", "cell": {"a": 5.599, "b": 8.921, "c": 3.028}, "sites": [["Ce", "2a", 0, 0, 0], ["Ni", "2c", 0.5, 0, 0.5], ["Ru", "4f", 0.25, 0.25, 0.5], ["B", "4i", 0, 0.3377, 0]]}}, "values": {"formation_energy_eV_per_atom": -0.576, "energy_above_hull_meV_per_atom": 0, "cohesive_energy_eV_per_atom": 6.18, "band_gap_eV": 0.0, "states_at_fermi_level_per_eV_per_atom": 0.57, "unenhanced_sommerfeld_coefficient_mJ_per_K2_per_mol_of_atoms": 1.35, "density_g_per_cm3": 9.38, "volume_Å3_per_atom": 12.47, "magnetic_order": "ferromagnetic", "kind_of_order_is_decided_in_this_method": false, "net_moment_μB_per_formula_unit": 0.41, "dimensions_of_bonding": 3, "is_polar": false, "nearest_neighbours_Å": {"Ni–B": 2.08, "Ru–B": 2.2, "Ce–B": 3.02}, "neighbours": {"Ce": "6 B (2 at 3.02 and 4 at 3.13 Å), 2 Ce at 3.02 Å, 8 Ru at 3.03 Å and 4 Ni at 3.17 Å", "Ni": "4 B at 2.08 Å, 4 Ru at 2.62 Å, 2 Ni at 3.02 Å and 4 Ce at 3.17 Å", "Ru": "4 B at 2.20 Å, 2 Ni at 2.62 Å, 4 Ru (2 at 2.78 and 2 at 3.02 Å) and 4 Ce at 3.03 Å", "B": "2 Ni at 2.08 Å, 4 Ru at 2.20 Å and 3 Ce (1 at 3.02 and 2 at 3.13 Å)"}, "lowest_mixture_of_other_formulas": [{"formula": "CeRu2B2", "space_group": "Fddd", "share_of_atoms": 0.312, "formation_energy_eV_per_atom": -0.597, "structure_is_from": "the Materials Project"}, {"formula": "CeRu3B2", "space_group": "P6/mmm", "share_of_atoms": 0.25, "formation_energy_eV_per_atom": -0.54, "structure_is_from": "the Materials Project"}, {"formula": "CeNi4B", "space_group": "Imma", "share_of_atoms": 0.25, "formation_energy_eV_per_atom": -0.428, "structure_is_by_analogy": true}, {"formula": "CeRu4B4", "space_group": "I4_1/acd", "share_of_atoms": 0.188, "formation_energy_eV_per_atom": -0.563, "structure_is_from": "the Materials Project"}], "energy_above_that_mixture_meV_per_atom": -42}, "notes_on_the_results": {"notes": ["The formation energy is relative to fcc Ce, ferromagnetic fcc Ni, hcp Ru and α-rhombohedral B.", "The relaxed crystal is itself among the listed phases, one built by analogy with a form of CeRu₂RhB₂.", "The magnetic order is undecided, since the lowest states are too close to rank with confidence. DFT often gives a metal weak moments that the real one lacks, so this one's may not be real."]}, "run_times": {"relaxation_and_ground_state": ["r²SCAN single point, 13 runs: from 7 s (6 atoms, 120 k-points, spin-polarised) to 96 s (24 atoms, 288 k-points, spin-polarised) on 4 vCPUs, summing to 7.1 min.", "r²SCAN relaxation, 2 runs (spin-polarised): 20 s (6 atoms, 540 k-points, 6 steps) and 4.3 min (24 atoms, 147 k-points, 7 steps) on 4 vCPUs.", "r²SCAN single point, 3 runs (spin-polarised, light settings): from 3.0 min to 6.6 min (both of those: 12 atoms, 240 k-points) on 4 vCPUs (Intel Xeon), summing to 15 min.", "r²SCAN single point (12 atoms, 240 k-points, spin-polarised, light settings): 55 s on 16 vCPUs (AMD EPYC).", "r²SCAN single point with band energies (6 atoms, 1,152 k-points, bands at 443 k-points, spin-polarised): 29 s on 4 vCPUs (Intel Xeon 6975P-C).", "Together these used 2.0 vCPU-hours."]}}